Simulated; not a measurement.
{"formula": "Ho2CoIn8", "space_group": "P4/mmm", "property": "phonon-limited electrical resistivity", "method": {"name": "An attempt at harmonic phonons and their coupling to each spin's electrons by linear response in PBEsol, without spin–orbit coupling", "program": "our DFT code", "known_error": "It leaves out magnons and disorder of the spins, and in our tests it gave 0.24 to 0.79 times the measured resistivities of seven magnets that are ordered at 300 K, and Fe's current a polarisation of 21%, against 77% measured in a film (arXiv:2412.20531), but no crystal in those tests has 4f moments."}, "notes": ["It's in PBEsol since we don't run r²SCAN's linear response on magnets.", "The remaining notes are on the crystal's structure and ground state.", "Ho is calculated as trivalent, with its 4f electrons held in the core, so their moment and levels are left out. Its PAW file is pslibrary's, regenerated with an added f projector that was set by agreement with VASP."], "caution": "The crystal's structure or ground state is in some doubt; see the notes after the results.", "structure": {"cell": {"a": 4.549, "c": 12.038}, "sites": [["Ho", "2g", 0, 0, 0.307], ["Co", "1a", 0, 0, 0], ["In", "2e", 0, 0.5, 0.5], ["In", "2h", 0.5, 0.5, 0.3065], ["In", "4i", 0, 0.5, 0.1192]], "relaxed_in": "r²SCAN", "starting_structure": "a calculated one from the Materials Project"}, "values": {"resistivity_300K_microohm_cm": null}, "ground_state": {"method": "r²SCAN", "program": "our DFT code", "energy_above_hull_meV_per_atom": 0, "magnetic_order_without_4f_moments": "antiferromagnetic", "kind_of_order_is_decided_in_this_method": false}, "notes_on_the_results": {"notes": ["No value is given. PBEsol loses its moments, so the response would be of another state than the ground state's. Either state may be the real one.", "The remaining notes are on the crystal's structure and ground state.", "The magnetic order is undecided, since the lowest states are too close to rank with confidence. Only some starts reach its moments, and DFT often gives such a metal moments that the real one lacks, so this one's may not be real. In the real crystal, ordered 4f spins can induce such weak moments, and set their order."]}, "run_times": {"this_property": ["Our DFT code, PBEsol single point (22 atoms, 18 k-points, spin-polarised): 38 s on 4 vCPUs (AMD EPYC).", "Our DFT code, PBEsol single point, 2 runs (22 atoms, 216 k-points): 18 s and 84 s (spin-polarised) on 16 vCPUs.", "Our DFT code, PBEsol relaxation (22 atoms, 72 k-points, 5 steps): 47 s on 16 vCPUs (AMD EPYC).", "Together these used 42 vCPU-minutes."]}}